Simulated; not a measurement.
{"formula": "Ag3AsS3", "space_group": "R3c", "property": "surface energy and band edges", "of": {"face": "(0 0 0 1)", "terminations": ["As, with Ag3S3 at 1.08 Å beneath it as cut", "Ag3S3, with As at 1.08 Å beneath it as cut"]}, "method": {"name": "r²SCAN on a slab", "program": "dft"}, "notes": ["The cut breaks 6.0 Ag–S (2.44 to 2.45 Å) bonds per nm², for the two new faces together.", "The slab's two sides differ, so its energy and stress are their means, and any pair of numbers is in the order of the terminations.", "The slab is bare and stoichiometric. A learned potential (PET-OMat) chose its cut.", "The remaining notes are on the crystal's structure and ground state.", "r²SCAN puts Cu's and Ag's filled d levels too high, so such a compound's gap is typically 0.6 to 1.1 eV too narrow, and can close."], "caution": "Some of these results are doubtful; see the notes after them.", "structure": {"cell": {"a": 10.733, "c": 9.138}, "sites": [["Ag", "18b", 0.0374, 0.4135, 0], ["As", "6a", 0, 0, 0.1167], ["S", "18b", 0.2155, 0.0996, 0.9971]], "relaxed_in": "r²SCAN", "starting_structure": "a measured one from the Crystallography Open Database", "slab": {"atoms": 84, "thickness_A": 18.3, "surface_cell": {"a": 10.73, "b": 10.73, "gamma": 60.0}}}, "values": {"mean_surface_energy_J_per_m2": null, "ionisation_energy_eV": null, "electron_affinity_eV": null}, "ground_state": {"method": "r²SCAN", "program": "dft", "energy_above_hull_meV_per_atom": 0, "magnetic_order": "none"}, "notes_on_the_results": {"notes": ["As cut, the slab has an electric field inside, from a polar cut or from charge that passes between its sides, and it wasn't relaxed. Another termination of this face needn't have one. Such a field tilts a slab's levels, and makes its energy depend on its thickness. So its figures are unreliable, and none is given as a value."], "on_the_method": {"known_error": "None applies, since it gives no value."}}, "run_times": {"this_property": ["The learned potential PET-OMat, first guess at the structure, which DFT may not use (14 atoms): 12 s on 4 vCPUs (AMD EPYC).", "The learned potential PET-OMat, screening and relaxations of candidate slabs, 5 runs (at most 128 atoms): from 62 s (1 face) to 5.9 min (12 faces) on 16 vCPUs, summing to 13 min.", "r²SCAN single point, 9 runs: from 23 s (84 atoms, 4 k-points, cell with vacuum) to 6.0 min (84 atoms, 32 k-points, cell with vacuum) on 16 vCPUs (AMD EPYC), summing to 17 min.", "r²SCAN single point, 7 runs: from 13 s (14 atoms, 32 k-points) to 1.8 min (28 atoms, 9 k-points, cell with vacuum) on 4 vCPUs (AMD EPYC), summing to 5.0 min.", "r²SCAN relaxation in a fixed cell, 2 runs (6 k-points, cell with vacuum): 33 s (28 atoms, 8 steps) and 96 s (56 atoms, 7 steps) on 16 vCPUs (AMD EPYC).", "r²SCAN single point with band energies, 2 runs (14 atoms, bands at 1 k-point): 9 s (3×3×3 k-mesh) and 13 s (54 k-points) on 4 vCPUs (AMD EPYC).", "HSE06 single point with band energies (14 atoms, 54 k-points, bands at 4 k-points): 67 s on 16 vCPUs (AMD EPYC).", "Together these used 9.4 vCPU-hours.", "These runs were for 6 cuts of its faces together."]}}